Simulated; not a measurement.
{"formula": "Na2Si2O5", "space_group": "Pna2_1", "property": "relaxed structure and formation energy", "method": {"name": "r²SCAN", "program": "dft", "known_error": "On oxides and halides in our tests, it missed measured formation enthalpies by 0.07 eV per atom and volumes by 1% on average. Its competing phases and elements may have used any of our builds. Put on one zero, their energies agreed within 0.13 meV per atom in nine of ten, but about one magnetic run in fifty ended in another state."}, "notes": ["A learned potential took the relaxation's first steps, and DFT finished it. No distortion of lower symmetry was looked for, except any that an order of spins or orbitals brings, so the crystal may be unstable against one.", "The hull is built from a list of measured and predicted phases of these elements, in the same method. Most of those were relaxed by a learned potential and then loosely by DFT, which in a few left the potential's cell as it was.", "A label such as Na1 counts that element's sites, in the structure's order.", "The formation energy is relative to bcc Na, diamond Si and O₂ molecules.", "The gap in r²SCAN is typically 20 to 30% too narrow, by our tests."], "caution": "Some of these results are doubtful; see the notes after them.", "values": {"formation_energy_eV_per_atom": -2.726, "energy_above_hull_meV_per_atom": 0, "cohesive_energy_eV_per_atom": 5.58, "band_gap_eV": 5.27, "gap_is_direct": false, "least_direct_gap_eV": 5.28, "density_g_per_cm3": 2.6, "volume_Å3_per_atom": 12.93, "magnetic_order": "none", "dimensions_of_bonding": 3, "is_polar": true, "nearest_neighbours_Å": {"Si–O": 1.58, "Na–O": 2.29}, "neighbours": {"Na1": "5 O at 2.37 to 2.55 Å", "Na2": "6 O (5 at 2.29 to 2.55 and 1 at 2.88 Å)", "Si1 and Si2": "4 O at 1.58 to 1.65 Å [SiO₄ tetrahedron, angles 104 to 115°]", "O1 and O4": "1 Si at 1.58 to 1.59 Å and 4 Na at 2.29 to 2.55 Å", "O2 and O3": "2 Si at 1.64 to 1.65 Å (134 to 135° apart) and 1 Na at 2.43 to 2.44 Å", "O5": "2 Si at 1.64 Å (134° apart) and 1 Na at 2.88 Å"}, "shortest_distances_of_other_pairs_Å": {"Na–Si": 3.02, "Si–Si": 3.02, "Na–Na": 3.07}, "lowest_mixture_of_other_formulas": [{"formula": "Na6Si8O19", "space_group": "P2_1/c", "share_of_atoms": 0.733, "formation_energy_eV_per_atom": -2.775, "structure_is_from": "the Materials Project"}, {"formula": "Na2SiO3", "space_group": "Cmc2_1", "share_of_atoms": 0.267, "formation_energy_eV_per_atom": -2.555, "structure_is_from": "the Materials Project"}], "energy_above_that_mixture_meV_per_atom": -9}, "measured": ["Measured at an unlisted temperature: a = 8.128 Å, b = 11.977 Å and c = 4.832 Å (Rakić et al., Solid State Sciences 5, 473, 2003; COD 1533028). The relaxed volume is 1.0% smaller. In the measured cell, the relaxed fractional coordinates put every atom within 0.04 Å of its measured place.", "Measured on Na2Si2O5 (phase not stated): density 2.496 g/cm³.", "Measured on Na2Si2O5 (β, P21/c): density 2.567 g/cm³ (X-ray density, X-ray diffraction).", "Measured on Na2Si2O5 (amorphous): density 2.486 g/cm³.", "Measured on Na2Si2O5 (phase not stated): formation enthalpy -2410 kJ/mol, or -2.7758 eV/atom (298 K).", "Measured on Na2Si2O5 (monoclinic, P21/c): formation enthalpy -2473.6 kJ/mol (298 K).", "Measured on Na2Si2O5 (phase not stated): formation enthalpy -595.4 kcal/mol (298 K).", "Measured: volume 13.07 Å³/atom (diffraction)."], "structure": {"cell": {"a": 8.124, "b": 11.905, "c": 4.813}, "sites": [["Na", "4a", 0.0649, 0.2264, 0], ["Na", "4a", 0.1881, 0.6911, 0.0249], ["Si", "4a", 0.0525, 0.932, 0.9509], ["Si", "4a", 0.1084, 0.5256, 0.5682], ["O", "4a", 0.0285, 0.1858, 0.5158], ["O", "4a", 0.0285, 0.9618, 0.6193], ["O", "4a", 0.0571, 0.5139, 0.8981], ["O", "4a", 0.165, 0.6506, 0.5063], ["O", "4a", 0.249, 0.4293, 0.5112]], "relaxed_in": "r²SCAN", "before_relaxation": {"source": "a measured one from the Crystallography Open Database", "space_group": "Pna2_1", "cell": {"a": 8.128, "b": 11.977, "c": 4.832}, "sites": [["Na", "4a", 0.065, 0.2272, 0], ["Na", "4a", 0.189, 0.6911, 0.0251], ["Si", "4a", 0.0528, 0.9324, 0.9527], ["Si", "4a", 0.1081, 0.5256, 0.5661], ["O", "4a", 0.0263, 0.1838, 0.5152], ["O", "4a", 0.0273, 0.9635, 0.6256], ["O", "4a", 0.0553, 0.5133, 0.8922], ["O", "4a", 0.1644, 0.649, 0.5064], ["O", "4a", 0.2491, 0.4303, 0.511]]}}, "notes_on_the_results": {"notes": ["Through its 5 O, Na1 shares edges with 4 Na and 1 Si, and corners with 4 Na (Na–O–Na 120 to 153°) and 4 Si. Through its 6 O, Na2 shares edges with 4 Na and 2 Si, and corners with 4 Na (Na–O–Na 139 to 156°) and 4 Si. Through its 4 O, Si1 shares edges with 2 Na, and corners with 3 Na and 3 Si (Si–O–Si 134°). Through its 4 O, Si2 shares an edge with 1 Na, and corners with 5 Na and 3 Si (Si–O–Si 134 to 135°).", "Another structure of this formula, a measured one (COD 9011085) in space group P2_1/c, lies 2 meV per atom below the crystal, which counts as a tie, and has nearly the same volume.", "The relaxed crystal is itself among the listed phases, one from the Materials Project, and the Materials Project or the COD lists a sample in its space group.", "No moments survive from a start with parallel spins.", "The band gap is indirect, from a point near k = (0.46, 0.24, 0.33) to Γ. The least direct gap lies at Γ. Here k is in the reciprocal axes of the conventional cell."]}, "run_times": {"relaxation_and_ground_state": ["The learned potential PET-MAD, first guess at the structure, which DFT may not use (36 atoms): 15 s on 4 vCPUs (AMD EPYC).", "r²SCAN single point, 2 runs (36 atoms): 15 s (96 k-points) and 16 s (24 k-points, spin-polarised) on 16 vCPUs (AMD EPYC).", "r²SCAN relaxation (36 atoms, 24 k-points, 5 steps): 17 s on 16 vCPUs (AMD EPYC).", "r²SCAN single point with band energies, 3 runs (36 atoms, 24 k-points): from 9 s (bands at 19 k-points) to 25 s (bands at 58 k-points) on 16 vCPUs (AMD EPYC), summing to 47 s.", "Together these used 26 vCPU-minutes."]}}